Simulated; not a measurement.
{"formula": "Yb2GeSe4", "space_group": "P2_1/m", "property": "orbital make-up of the electronic states", "method": {"name": "r²SCAN+rVV10, with Löwdin's projections of the states", "program": "our DFT code", "known_error": "In our tests on 61 crystals, our DFT code and VASP agreed within 0.05 eV on a centre and 1 point on a share nine times in ten, but another choice of orbitals often changes a share by 10 to 60% of itself, and typically moves a centre by 0.1 eV, or by 0.3 for an early metal's d and 0.7 for a metal's p."}, "notes": ["Our DFT code projects the states on free atoms' orbitals, made orthogonal by Löwdin's method, and our own script averages over energy, so counts and shares are approximate.", "A shell's centre is the mean energy of the middle 80% of its filled states, over all its element's atoms, and its marks are the means around their 10% and 90% points. Its count includes its share of the bonds, so a formally empty shell has one too.", "Energies are from the Fermi level, and states are counted down to −12 eV, or −17 for Yb 5d, Ge 4s, Ge 4p and Se 4p. A shell may have gaps between its marks, so its centre is a mean and needn't be a level. Weight in a distant band can pull a mark far out, and the centre too.", "Densities of states are of both spins, and are converged to about 5%, except beside narrow peaks and in dips. Those at the Fermi level are averaged over about 0.1 eV, so beside a steep edge they take in its tail.", "Most metals' empty p shells aren't projected on, so their neighbours' counts and shares take in part of that weight.", "The d shell of Yb is wide enough to take in part of the neighbours' states, so its weight in the filled states and at the Fermi level can be too high.", "These states are calculated without spin–orbit coupling, which would split Se 4p and Yb 4f.", "The remaining notes are on the crystal's structure and ground state.", "A real form can lie above another if it is made at high pressure or temperature. DFT can also misrank two forms, as r²SCAN puts rutile above anatase, and hcp Co above bcc.", "r²SCAN binds trivalent Yb too weakly, by about 0.6 eV for each Yb atom beyond its usual error, and divalent YbCl₂ by 0.4, in our tests against measurement."], "caution": "The crystal's structure or ground state is in some doubt; see the notes after the results.", "structure": {"cell": {"a": 6.727, "b": 6.869, "c": 7.846, "beta": 106.76}, "sites": [["Yb", "2e", 0.2403, 0.25, 0.0635], ["Yb", "2e", 0.2203, 0.25, 0.5512], ["Ge", "2e", 0.7483, 0.25, 0.1854], ["Se", "2e", 0.5725, 0.25, 0.4076], ["Se", "2e", 0.5642, 0.25, 0.8768], ["Se", "4f", -0.0028, 0.5062, 0.246]], "relaxed_in": "r²SCAN+rVV10", "starting_structure": "a calculated one from the Materials Project"}, "values": {"filled_shells": {"Yb 5d": {"electrons_per_atom": 1.5, "centre_eV": null, "lower_mark_eV": null, "upper_mark_eV": -2.4}, "Yb 4f": {"electrons_per_atom": 13.8, "centre_eV": -0.17, "lower_mark_eV": -0.3, "upper_mark_eV": -0.1}, "Ge 4s": {"electrons_per_atom": 1.3, "centre_eV": -10.55, "lower_mark_eV": -15.4, "upper_mark_eV": -5.0}, "Ge 4p": {"electrons_per_atom": 2.2, "centre_eV": null, "lower_mark_eV": null, "upper_mark_eV": -3.8}, "Se 4p": {"electrons_per_atom": 4.5, "centre_eV": -3.73, "lower_mark_eV": -6.2, "upper_mark_eV": -2.2}}, "states_at_the_fermi_level_per_eV_per_atom": null, "mean_states_per_eV_per_atom_in_ranges_from_the_fermi_level": {"−1.5 to 0 eV": 2.67, "−0.3 to 0 eV": 12.74, "0 to 0.3 eV": 0.21, "0 to 1.5 eV": 0.21}, "shares_at_the_fermi_level_percent": {"Yb 4f": 97, "Se 4p": 1}, "states_at_the_fermi_level_per_eV_per_atom_of_its_element": null}, "ground_state": {"method": "r²SCAN+rVV10", "program": "our DFT code", "energy_above_hull_meV_per_atom": 135, "magnetic_order": "ferromagnetic", "kind_of_order_is_decided_in_this_method": false}, "notes_on_the_results": {"notes": ["Part of Yb 5d lies far down, among the s bands, which pull its lower mark down to −14.5 eV, and can pull its centre too, which comes out at −6.41 eV, so neither is given as a value.", "Part of Ge 4p lies far down, among the s bands, which pull its lower mark down to −14.0 eV, and can pull its centre too, which comes out at −6.85 eV, so neither is given as a value.", "No value is given for the states at the Fermi level, since the states vary too steeply with energy there for an average to describe them.", "Within 1.5 eV of the Fermi level the density of states, per eV and atom and averaged over about 0.1 eV, is highest (14.46) at −0.15 eV. It stays above half of that from −0.28 to −0.03 eV. Unaveraged, it is under 0.002, as in a gap or a very light band, from about −1.28 to −0.48 eV.", "The remaining notes are on the crystal's structure and ground state.", "Another structure of this formula, one built by analogy with a form of Sr₂GeSe₄, in space group Ama2, lies 45 meV per atom below the crystal.", "The magnetic order is undecided, since no order with opposed spins was tried. DFT often gives a metal weak moments that the real one lacks, so this one's may not be real.", "r²SCAN puts ytterbium's filled 4f states too high, which often closes a gap, and then makes its magnetic order unreliable. In that functional the crystal's electrons nearly fill whole bands, so the real one may well be a semiconductor.", "Its moment on Yb probably comes from its 4f states lying too high, since divalent Yb has none."]}, "run_times": {"this_property": ["Our DFT code, r²SCAN+rVV10 single point with density of states (14 atoms, 150 k-points, 900-point k-mesh for the density of states, spin-polarised): 5.4 min on 16 vCPUs (AMD EPYC)."]}}